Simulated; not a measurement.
{"formula": "K3OI", "space_group": "Pm-3m", "property": "point defect", "of": {"defect": "interstitial I"}, "method": {"name": "r²SCAN+rVV10 supercell at one k-point, searched from several starting structures in PBEsol, corrected for its size, and set against HSE06's band edges", "program": "VASP 6.6.1, with our DFT code for the band edges and the permittivity, and pydefect 0.10.1 for the correction", "known_error": "This sort of defect wasn't checked systematically, but donors' levels deeper than 0.1 eV were 0.4 eV from measured ones on average, and anion vacancies' 0.6 eV, and localised holes were up to 0.8 eV too deep; formation energies were 0.5 eV off for Schottky and Frenkel pairs, nearly all in halides, and a like calculation of neutral oxygen vacancies was 0.8 eV off."}, "notes": ["Charges from +1 to −1 were calculated, in a supercell of 50 atoms whose images lie 11.7 Å apart. There, at one mean-value k-point, away from Γ, VASP relaxed twelve defect structures with PBEsol, and then, with r²SCAN+rVV10, the best at each charge that the defect held. A relaxation stops, often at its first step in the second functional, once it is predicted to gain under 4 meV more in the first or 8 meV in the second, and that gain is counted. One that runs out of steps may have up to 50 meV left. The size correction (after Kumagai and Oba) uses a static permittivity of 7.8.", "I₂ and O₂ are taken as no richer than at 1000 K and 1 bar, and all else is at 0 K.", "The remaining notes are on the crystal's structure and ground state.", "The gap in r²SCAN+rVV10 is typically 20 to 30% too narrow, by our tests."], "caution": "Some of these results are doubtful; see the notes after them.", "values": {"host_band_gap_eV": 2.37, "stable_charges": [1, 0, -1], "transition_levels": [{"charges": "+1/0", "above_valence_band_eV": null, "below_conduction_band_eV": null}, {"charges": "0/-1", "above_valence_band_eV": 0.85, "below_conduction_band_eV": 1.53, "kind": "hole localised at the defect"}], "formation_energy_with_fermi_level_at_valence_band_top_eV": {"+1": 3.2, "0": 3.51, "-1": 4.35}, "formation_energy_with_fermi_level_in_mid_gap_eV": 3.17, "growth_for_these_energies": {"favours_the_defect": "most", "chemical_potentials_from_elements_at_0_K_eV": {"I": -2.4}, "in_equilibrium_with": ["solid K₁₀O₃I₄ from Alexandria", "solid K₅IO₆ (structure by analogy)"]}, "opposite_growth": {"chemical_potentials_from_elements_at_0_K_eV": {"I": -3.56}, "in_equilibrium_with": ["elemental K", "solid K₂O from the Materials Project"], "adds_to_formation_energy_eV": 1.16}, "unpaired_electrons": {"+1": 0, "0": 1, "-1": 0}, "capture_of_a_carrier": {"charge_before": 0, "captures": "electron", "zero_phonon_line_eV": 1.53, "relaxation_energy_eV": 0.54, "mean_phonon_energy_meV": 26, "huang_rhys_factor": 20.6, "classical_barrier_to_nonradiative_capture_eV": 0.45, "emission_peak_if_radiative_eV": 0.98, "emission_width_at_300_K_eV": 0.41}}, "structure": {"cell": {"a": 5.25}, "sites": [["K", "3c", 0, 0.5, 0.5], ["O", "1b", 0.5, 0.5, 0.5], ["I", "1a", 0, 0, 0]], "relaxed_in": "r²SCAN+rVV10", "starting_structure": "a measured one from the Crystallography Open Database"}, "ground_state": {"method": "r²SCAN+rVV10", "program": "our DFT code", "energy_above_hull_meV_per_atom": 0, "magnetic_order": "none"}, "notes_on_the_results": {"notes": ["Aligned by the mean electrostatic potential, HSE06's valence-band top lies 0.67 eV below r²SCAN+rVV10's, and its conduction-band bottom 0.18 eV above r²SCAN+rVV10's, whose gap is 1.51 eV with the supercell's settings. These values leave out spin–orbit coupling, which hardly changes the ground state's gap. Unless it is said below, a deep level stays put while those edges move, so its depth changes by that edge's shift.", "The level (+1/0) isn't settled, since if the localised hole comes out too deep, it comes out too near the valence band. The crossing (+1/−1) doesn't depend on that, and lies 0.57 eV above the valence-band top. At the level (0/−1) the hole is localised on a single O (one with 6 K neighbours). Its energy is taken from the orbital that it empties, in the distorted cell with that orbital filled, since r²SCAN would spread it out, and moves with the valence-band top from r²SCAN to HSE06.", "At a charge of −1, it has 8 K at 3.13 to 3.64 Å and 1 I at 3.34 Å, and one I atom has moved 1.6 Å away from it. At a charge of +1, it has 1 O at 2.04 Å, and one I atom has moved 0.9 Å away from it. At a charge of 0 the defect has the localised hole. 71% of its orbital is on one O, with 7% on one K and 6% on another O, up to 5.1 Å away. The first O's 6 bonds to K, of 2.60 to 2.69 Å, lengthen by between 0.01 and 0.16 Å.", "From its element at 0 K, whatever else that would form, it costs 2.40 eV less.", "At a charge of 0 the defect can capture an electron from the conduction-band bottom, which frees 1.53 eV. The atoms then move, by 3.6 amu^½ Å in mass-weighted distance, and give 0.54 eV to phonons, so the emission peaks at 0.98 eV. Of that relaxation, 0.31 eV is the correction for the cell's size, mostly for the ions' polarisation beyond it. The motion and its forces are only those within the cell. By the forces that set off that motion, the phonons' mean energy is 26 meV, and so the Huang–Rhys factor is 21. That makes the band 0.28 eV wide at half its height in the cold, and 0.41 eV at 300 K. The two states' parabolas cross 0.45 eV up, which is the classical barrier to capture without light. Any error in HSE06's gap passes into these energies. Stiff modes rule the phonons' mean energy, so the Huang–Rhys factor is a lower bound. In our tests in GaN, this method's emission peaks were 0.15 to 0.9 eV too low.", "By this method a hole also traps itself in the perfect crystal, by 0.29 eV, so no more than the rest of its depth binds it to the defect.", "These numbers aren't settled, and are only for information. Counted from the valence-band top, the runs put the level (+1/0) at 0.30 eV.", "The charge 0 is stable by only 0.27 eV, which is within this method's error, so it may not be stable at all. Only its likeliest places were calculated, so a lower one may have been missed. Only the nearest neighbours are listed, so longer bonds may be left out.", "The remaining notes are on the crystal's structure and ground state.", "Learned potentials relaxed some other structures of this formula and put them higher, and DFT didn't calculate them, so one may still be lower."]}, "run_times": {"this_property": ["Our DFT code, r²SCAN single point, 2 runs (5 atoms): 5 s (54 k-points) and 5 s (256 k-points) on 4 vCPUs (AMD EPYC).", "Our DFT code, r²SCAN single point with band energies, 2 runs (5 atoms, 54 k-points): 5 s (bands at 2 k-points) and 7 s (bands at 36 k-points) on 4 vCPUs (AMD EPYC).", "Our DFT code, HSE06 single point (5 atoms, 54 k-points): 9 s on 16 vCPUs (AMD EPYC).", "Our DFT code, r²SCAN single point with band energies (5 atoms, 128 k-points, bands at 4 k-points): 6 s on 4 vCPUs (AMD EPYC).", "Our DFT code, r²SCAN DFPT Γ-point phonons, permittivity and Born charges with their ground state (5 atoms, 5×5×5 k-mesh, further k-points of its own for the field's response): 32 s on 4 vCPUs (AMD EPYC).", "pydefect, finite-size charge corrections, 22 runs: 2 to 3 s each on 4 vCPUs (AMD EPYC), summing to 52 s.", "Its runs, timed or not, include those on the perfect crystal, and any on an element, but not those behind its hull of competing phases."]}}